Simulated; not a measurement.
{"formula": "KTl2TaCl8", "space_group": "P-1", "property": "relaxed structure and formation energy", "method": {"name": "r²SCAN+rVV10", "program": "our DFT code", "known_error": "On layered crystals in our tests, it missed measured formation enthalpies by 0.08 eV per atom and volumes by 1.9% on average. Its competing phases and elements may have used any of our builds. Put on one zero, their energies agreed within 0.13 meV per atom in nine of ten, but about one magnetic run in fifty ended in another state."}, "notes": ["The values with spin–orbit coupling rest on a further run, with no atom moved. All the others leave it out. In our tests on six compounds, our DFT code and VASP differed by 0.01 eV per atom on average in the coupling's effect on the formation energy.", "The hull is built from a list of measured and predicted phases of these elements, in the same method. Most of those were relaxed by a learned potential and then loosely by DFT, which in a few left the potential's cell as it was.", "In our tests the cohesive energies of 22 transition metals missed by 0.4 eV per atom on average, and a compound carries its elements' errors in proportion.", "Without spin–orbit coupling, which lowers free atoms of Tl, Pb, Bi and Po, the cohesive energy is too high.", "A label such as Cl1 counts that element's sites, in the structure's order.", "The formation energy is relative to bcc K, hcp Tl, bcc Ta and Cl₂ molecules.", "Our list of phases has no other structure of this formula, so none was compared.", "The gap of a halide in r²SCAN+rVV10 is typically 25 to 35% too narrow, by our tests."], "caution": "Some of these results are doubtful; see the notes after them.", "values": {"formation_energy_eV_per_atom": -1.591, "energy_above_hull_meV_per_atom": 58, "cohesive_energy_eV_per_atom": 3.63, "band_gap_eV": 1.69, "gap_is_direct": false, "least_direct_gap_eV": 1.81, "density_g_per_cm3": 4.24, "volume_Å3_per_atom": 29.8, "magnetic_order": "none", "formation_energy_with_spin_orbit_eV_per_atom": -1.563, "band_gap_with_spin_orbit_eV": 1.64, "least_direct_gap_with_spin_orbit_eV": 1.78, "dimensions_of_bonding": 2, "is_polar": false, "nearest_neighbours_Å": {"Ta–Cl": 2.33, "Tl–Cl": 2.84, "K–Cl": 3.0}, "neighbours": {"K": "6 Cl (2 at 3.00, 2 at 3.17 and 2 at 3.24 Å)", "Tl": "3 Cl (1 at 2.84, 1 at 2.86 and 1 at 3.38 Å, the nearest two 79° apart) [TlCl₃, with angles of 79, 82 and 83°; 3 more Cl at 3.51 to 3.59 Å]", "Ta": "6 Cl (2 at 2.33, 2 at 2.37 and 2 at 2.38 Å) [TaCl₆ octahedron]", "Cl1": "1 Ta at 2.38 Å, 1 K at 3.24 Å and 1 Tl at 3.38 Å", "Cl2": "1 Ta at 2.37 Å and 1 K at 3.17 Å", "Cl3": "1 Ta at 2.33 Å", "Cl4": "2 Tl at 2.84 and 2.86 Å and 1 K at 3.00 Å"}, "lowest_mixture_of_other_formulas": [{"formula": "TlTaCl6", "space_group": "C2/c", "share_of_atoms": 0.667, "formation_energy_eV_per_atom": -1.597, "structure_is_from": "the Materials Project"}, {"formula": "KCl", "space_group": "Fm-3m", "share_of_atoms": 0.167, "formation_energy_eV_per_atom": -2.288, "structure_is_from": "the Materials Project"}, {"formula": "TlCl", "space_group": "Pm-3m", "share_of_atoms": 0.167, "formation_energy_eV_per_atom": -1.214, "structure_is_from": "the Materials Project"}], "energy_above_that_mixture_meV_per_atom": 58}, "structure": {"cell": {"a": 6.497, "b": 6.708, "c": 8.595, "alpha": 76.3, "beta": 79.28, "gamma": 87.69}, "sites": [["K", "1a", 0, 0, 0], ["Tl", "2i", 0.5103, 0.5571, 0.7351], ["Ta", "1b", 0, 0, 0.5], ["Cl", "2i", 0.0077, 0.2717, 0.264], ["Cl", "2i", 0.1321, 0.2302, 0.6287], ["Cl", "2i", 0.3397, 0.9117, 0.3957], ["Cl", "2i", 0.3951, 0.7537, -0.0028]], "relaxed_in": "r²SCAN+rVV10", "before_relaxation": {"source": "a calculated one from the Alexandria database", "space_group": "P-1", "cell": {"a": 6.947, "b": 7.212, "c": 9.103, "alpha": 88.05, "beta": 88.63, "gamma": 87.93}, "sites": [["K", "1a", 0, 0, 0], ["Tl", "2i", 0.4985, 0.5101, 0.7608], ["Ta", "1b", 0, 0, 0.5], ["Cl", "2i", 0.1037, 0.2092, 0.3079], ["Cl", "2i", 0.1232, 0.1969, 0.6777], ["Cl", "2i", 0.2993, 0.8369, 0.4868], ["Cl", "2i", 0.341, 0.7208, 0.0029]]}}, "notes_on_the_results": {"notes": ["DFT reaches this structure both by itself and after a learned potential has taken the relaxation's first steps. No distortion of lower symmetry was looked for, except any that an order of spins or orbitals brings, so the crystal may be unstable against one.", "The crystal's relaxation moved far from the starting structure.", "Through its 3 Cl, Tl shares an edge with 1 Tl, and a corner with 1 Ta. Through its 6 Cl, Ta shares corners with 2 Tl. That count leaves out K.", "The strongest bonds, judged by their lengths, form layers, and the shortest contact between those is Tl–Cl at 3.38 Å.", "No moments survive from a start with parallel spins.", "The band gap is indirect, from the zone-boundary point k = (0.5, −0.5, 0) to the zone-boundary point k = (0.5, 0, 0). The least direct gap lies at the zone-boundary point k = (0.5, −0.5, 0). Here k is in the reciprocal axes of the conventional cell."]}, "run_times": {"relaxation_and_ground_state": ["The learned potential PET-MAD, first guess at the structure, which DFT may not use (12 atoms): 17 s on 4 vCPUs (Intel Xeon).", "Our DFT code, r²SCAN+rVV10 single point, 2 runs (12 atoms, spin-polarised): 9 s (24 k-points) and 15 s (30 k-points) on 16 vCPUs (Intel Xeon).", "Our DFT code, r²SCAN+rVV10 single point (12 atoms, 18 k-points): 19 s on 4 vCPUs (Intel Xeon).", "Our DFT code, r²SCAN+rVV10 relaxation, 4 runs (12 atoms): from 4 s (18 k-points, 5 steps) to 15 s (18 k-points, 9 steps) on 16 vCPUs, summing to 46 s.", "Our DFT code, r²SCAN+rVV10 single point with band energies, 3 runs (12 atoms, 32 k-points): from 3 s (bands at 15 k-points) to 16 s (bands at 131 k-points) on 16 vCPUs, summing to 29 s.", "Our DFT code, r²SCAN+rVV10+SOC single point with band energies (12 atoms, 18 k-points, bands at 13 k-points): 6 s on 16 vCPUs (AMD EPYC).", "Together these used 30 vCPU-minutes."]}}